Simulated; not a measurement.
{"formula": "Ba2N2Te", "space_group": "C2/c", "property": "band gap", "method": {"name": "HSE06, without phonons or spin–orbit coupling, but for the values that name the coupling", "program": "dft", "known_error": "We have no test on such magnets, and in our tests on 44 magnetic insulators of 3d metals HSE06 missed the measured gap by 0.7 eV on average."}, "notes": ["Whether the gap is direct is judged in the zone of the magnetic cell, which is twice as large as the crystal's primitive cell and folds its bands.", "That is with the moments along c, and is only an estimate, since a magnet's band edges may be other states in the two methods.", "The remaining notes are on the crystal's structure and ground state.", "r²SCAN+rVV10 can choose the wrong magnetic order, or give one to a crystal that really has none."], "caution": "The crystal's structure or ground state is in some doubt; see the notes after the results.", "structure": {"cell": {"a": 15.527, "b": 4.64, "c": 7.941, "beta": 101.88}, "sites": [["Ba", "8f", 0.1413, 0.2161, 0.1394], ["N", "8f", 0.2312, 0.3524, 0.5263], ["Te", "4e", 0, 0.7195, 0.25]], "relaxed_in": "r²SCAN+rVV10", "starting_structure": "a calculated one from the Alexandria database"}, "values": {"band_gap_eV": 1.33, "gap_type": "indirect", "least_direct_gap_eV": 1.4, "band_gap_with_spin_orbit_eV": 1.32, "sizes_of_the_largest_moments_within_atomic_spheres_μB": {"N": 0.26}}, "ground_state": {"method": "r²SCAN+rVV10", "program": "dft", "energy_above_hull_meV_per_atom": 78, "band_gap_eV": 0.61, "band_gap_with_spin_orbit_eV": 0.6, "magnetic_order": "antiferromagnetic"}, "notes_on_the_results": {"notes": ["The gap with spin–orbit coupling is HSE06's, less the 0.01 eV that the coupling takes from the gap in r²SCAN+rVV10 on this structure.", "The remaining notes are on the crystal's structure and ground state.", "In its magnetic order, a distortion shifts atoms by up to 0.01 Å, which is averaged out in the structure that is given."]}, "run_times": {"this_property": ["HSE06 single point with band energies (20 atoms, 18 k-points, bands at 9 k-points, spin-polarised): 3.1 min on 32 vCPUs (AMD EPYC)."]}}